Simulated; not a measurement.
{"formula": "BaCaCrF7", "space_group": "P2_1/c", "property": "magnetic ground state among collinear orders", "method": {"name": "r²SCAN+U (U = 1 eV on Cr)", "program": "dft", "known_error": "On oxides and halides with a U in our tests, it told rightly whether a magnet has a net moment or is an antiferromagnet in 158 of 184, missed measured ordered moments by 0.3 μB on average, and gave an order to 10 of 11 that really have none. Its competing phases and elements may have used any of our builds. Put on one zero, their energies agreed within 0.13 meV per atom in nine of ten, but about one magnetic run in fifty ended in another state."}, "notes": ["The moments are spins alone, and a site's is that within a sphere whose radius is about 0.4 of its atom's shortest bond.", "In our tests on five chlorides and bromides, the gap in r²SCAN with a U was up to 1.5 eV too narrow. We have tested no fluoride, whose gap may be several eV too narrow."], "caution": "Some of these results are doubtful; see the notes after them.", "structure": {"cell": {"a": 5.523, "b": 10.86, "c": 9.451, "beta": 91.92}, "sites": [["Ba", "4e", 0.2308, 0.1527, 0.4804], ["Ca", "4e", 0.2163, 0.5767, 0.3615], ["Cr", "4e", 0.3087, 0.6545, 0.6995], ["F", "4e", 0.0268, 0.7325, 0.7745], ["F", "4e", 0.1079, 0.5257, 0.1443], ["F", "4e", 0.1474, -0.0179, 0.1093], ["F", "4e", 0.2288, 0.7383, 0.5273], ["F", "4e", 0.4078, 0.1041, 0.8986], ["F", "4e", 0.3995, 0.5572, 0.8589], ["F", "4e", 0.4983, 0.7091, 0.2724]], "relaxed_in": "r²SCAN+U (U = 1 eV on Cr)", "starting_structure": "a calculated one from the Materials Project"}, "values": {"magnetic_order": "ferromagnetic", "kind_of_order_is_decided_in_this_method": false, "net_moment_μB_per_formula_unit": 3.0, "magnetisation_T": 0.25, "site_moments_μB": {"Cr": 2.39}}, "ground_state": {"method": "r²SCAN+U", "program": "dft", "energy_above_hull_meV_per_atom": 32}, "notes_on_the_results": {"notes": ["The lowest orders that were compared lie within 1 meV per magnetic atom of each other, so in this method the crystal would order only below about 10 K, if at all, unless other pairs of spins couple more strongly.", "The crystal's relaxation moved far from the starting structure.", "Another structure of this formula, one from the Materials Project in space group P2/c, lies 31 meV per atom below the crystal.", "The magnetic order is undecided, since the lowest states are too close to rank with confidence. One of them has opposed spins and no net moment, and the values are for another.", "This is the lowest state found from 14 collinear starts. With the full k-points, and relaxed only where that promised a gain, the best other state, in which the share of Cr–Cr pairs that are opposed is all at 5.16 Å and none at 5.52 Å, lies within 0.1 meV per Cr of it. The gap depends on the order: in r²SCAN+U and on the same k-points, another state, with opposed spins and no net moment, has a gap that is 0.06 eV wider."]}}